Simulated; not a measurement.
{"material": "amorphous SiO₂/largely crystalline HfO₂ with an oxide layer of 50% Sc and 50% Ta, at 10.9×10¹⁴ cations/cm²", "family": "thinner and thicker dipole layers between amorphous silica and largely crystalline hafnia", "design": {"dopant": "Ta", "codopant": "Sc", "share": 50, "cations": 12}, "added_cations_1e14_per_cm2": {"Sc": 5.44, "Ta": 5.44}, "method": "Learned potentials made this structure. NEP89 quenched the two films, and PET-MAD relaxed them, and then, with every mass set to 25 u, melted the middle of the stack at 5000 K, held it at 3200 K for 4.5 ps, cooled it to 1400 K in 9 ps and then to 100 K, and relaxed it. r²SCAN at 500 eV (PAW, Γ point, dipole correction) then relaxed it for up to 12 steps, towards 0.12 eV/Å. Atoms tagged 0 stayed where the potentials put them, and those tagged 2 moved as one body. The undoped stacks' and crystalline oxides' values were calculated beforehand in the DFT code, with the same PAW files. A threshold shift is the vacuum step of a blank, which is the same stack with a layer of HfO₂, less this stack's. The blank's layer has as many cations as this one. What HSE06 adds to the blank is taken from a blank with eight. No cell was tested for whether bonds still join the silica to the hafnia.", "check_against_measurements": "At this dose the method failed its check. With La, Al and Y, mean shifts from the blank were 0.37 V off, where predicting no shift gives 0.29, though the three came out in the measured order. From the stack with no layer, which wasn't the check's zero, they were 0.20 V off. The measured values were interpolated or scaled from other doses, and the other elements and quantities are unchecked at this one. Measured with Sc alone, in other stacks: −0.05 V for a whole film of its oxide, with fixed charge taken out (Adachi et al., ECS Transactions 11(4), 157, 2007). Measured with Ta alone, in other stacks: about +0.1 V from a cap of unknown dose (Sato et al., VLSI Symposium 2008).", "limits": "There is no silicon channel, gate metal or fixed charge, and the layer was put at the interface by hand. The potentials have no explicit long-range electrostatics. PET-MAD's energies favour large dipoles more than r²SCAN's do, so it probably exaggerates differences between layers. The slab's free faces can set its gap. The melt's height is fixed by an assumed volume for each oxide, which the added thickness mostly repeats.", "note": "This is one small glass. Its step scatters from glass to glass by 0.6 to 1.2 V, depending on the layer, so only the mean of many is a prediction. A state's shares are as the DFT code divides it among the atoms, and another division would give other shares.", "zero_of_the_shifts": "The blank only adds HfO₂ to HfO₂, which should shift nothing, yet its vacuum step lies 0.41 ± 0.05 V from that of the stack with no layer, for an unknown cause. So the zero of these shifts is unsure by about that much, and those from the blank were mostly more negative than the measured ones. This layer's mean shift is negative from the blank and positive from the stack with no layer, so the calculation doesn't show which way it moves a threshold.", "threshold_shift_of_all_cells_V": {"mean": -0.111, "standard_error": 0.075, "cells": 128, "mean_from_the_stack_with_no_layer": 0.299}, "r2SCAN": {"vacuum_step_hafnia_less_silica_eV": -2.1, "slab_gap_eV": 3.624, "highest_filled_state_shares": {"O": 0.95, "Si": 0.01, "Hf": 0.01, "Ta": 0.01, "Sc": 0.02}, "lowest_empty_state_shares": {"O": 0.35, "Si": 0.0, "Hf": 0.19, "Ta": 0.37, "Sc": 0.08}, "threshold_shift_V": 0.373, "largest_force_left_eV_per_angstrom": 1.765, "dopants": {"Sc": {"effective_coordination_number": 4.86, "oxygen_bond_angstrom": 2.08, "share_of_its_oxygens_on_Si": 0.24, "share_of_its_oxygens_on_Hf": 0.4}, "Ta": {"effective_coordination_number": 4.83, "oxygen_bond_angstrom": 1.929, "share_of_its_oxygens_on_Si": 0.19, "share_of_its_oxygens_on_Hf": 0.44}}, "Si_O_Si_bridges": 42, "oxygens_on_one_Si": 12, "O_O_bonds": 0}, "structure_from_the_learned_potentials": {"cell_angstrom": [10.5, 10.5, 31.0], "elements": "O O O Si O Si Si Si Si O O O Si O O Si O O Si O Si O O Si O Si O Si O Si O O O O O Si O O Si O Si O O O O O O Si O O O O O O O Si O Si Si Si Si O Si O O O O O Si O O O O Hf O Hf Hf O O O O O O O O O Hf Hf O O O Hf O Hf O O O O Hf O Hf O O O Hf O Hf Hf O O O O Hf Hf Hf O Hf Hf O Hf O O O Hf Hf Hf O O O Hf O Hf O O O O O O O O Hf O O O Ta O Sc O Ta O Ta O O O Sc O O Ta O O O O O Ta O Sc O O Sc Sc O O Sc O O O Ta O O O", "tags": "101001111001011111000011000010001111110101010010000100011110101101010100221221221222211121211122222122112111212212211112111122121221112121111222111111111111111111111111111111111111", "positions_angstrom": [[1.57, 5.515, 12.57], [8.64, 5.703, 7.75], [2.251, 9.781, 9.313], [5.654, 4.928, 6.941], [6.681, 10.021, 9.05], [6.026, 0.966, 9.321], [0.524, 4.376, 13.092], [2.55, 6.261, 11.562], [1.704, 4.87, 9.398], [6.353, 4.644, 8.387], [8.553, 8.902, 7.632], [9.478, 2.318, 10.92], [1.719, 0.686, 8.731], [4.928, 4.272, 14.978], [7.592, 3.225, 12.534], [8.489, 1.068, 10.714], [4.804, 0.868, 10.389], [1.993, 7.653, 10.887], [2.967, 1.622, 6.162], [2.766, 3.223, 5.851], [8.082, 9.222, 9.13], [2.188, 3.916, 8.22], [9.189, 7.226, 12.433], [1.738, 2.672, 11.128], [8.873, 7.211, 5.603], [7.969, 4.474, 8.597], [9.904, 9.843, 5.591], [2.728, 4.519, 6.805], [9.716, 4.627, 12.181], [0.227, 0.651, 6.132], [0.451, 7.987, 6.973], [4.494, 1.259, 5.669], [0.785, 4.846, 18.284], [9.071, 10.338, 9.85], [8.231, 4.521, 10.155], [2.837, 8.336, 9.635], [1.438, 1.466, 10.11], [6.903, 8.696, 12.542], [8.563, 2.838, 6.209], [3.362, 2.801, 11.334], [8.208, 5.837, 6.18], [7.219, 1.812, 9.99], [2.876, 1.287, 7.756], [10.489, 4.751, 14.528], [8.455, 3.114, 7.823], [5.592, 3.574, 6.075], [3.924, 6.441, 12.377], [9.53, 8.482, 6.419], [0.432, 0.506, 7.748], [6.58, 5.996, 6.132], [1.726, 0.815, 5.47], [4.337, 8.391, 10.354], [4.114, 5.325, 7.066], [0.811, 6.047, 8.759], [7.326, 1.817, 5.794], [7.852, 7.573, 11.695], [5.569, 1.687, 12.815], [3.396, 4.466, 15.389], [4.302, 1.52, 11.811], [1.43, 6.865, 7.507], [7.196, 1.736, 13.131], [1.761, 5.754, 6.356], [8.705, 3.67, 11.44], [0.971, 3.915, 10.424], [8.563, 4.352, 5.524], [3.196, 0.693, 12.683], [5.712, 1.647, 7.908], [8.047, 7.967, 10.114], [5.797, 2.002, 6.337], [7.933, 0.624, 12.16], [2.737, 7.598, 8.137], [9.898, 2.016, 5.828], [8.159, 3.116, 23.716], [9.632, 10.115, 25.101], [1.679, 10.008, 19.851], [9.634, 3.115, 25.101], [1.795, 8.365, 23.998], [1.62, 1.35, 21.87], [0.428, 4.863, 25.469], [2.908, 6.615, 23.713], [1.156, 4.874, 21.794], [5.629, 6.617, 23.52], [8.487, 1.366, 25.53], [3.236, 4.865, 25.528], [8.157, 6.618, 23.717], [2.583, 3.264, 14.652], [2.24, 1.378, 14.271], [2.94, 8.345, 19.556], [0.428, 8.366, 25.472], [9.325, 8.052, 18.563], [5.628, 10.115, 23.52], [5.596, 10.1, 21.292], [1.574, 2.831, 19.748], [5.227, 6.58, 21.381], [0.382, 3.114, 23.513], [5.676, 1.364, 25.476], [2.91, 3.115, 23.713], [8.488, 8.367, 25.53], [4.382, 3.114, 25.103], [6.841, 1.439, 21.858], [7.045, 1.366, 24.005], [3.235, 1.366, 25.526], [9.064, 3.371, 20.741], [3.138, 4.097, 16.989], [7.047, 4.866, 24.003], [6.721, 8.36, 21.839], [6.532, 3.205, 17.685], [0.404, 10.001, 21.449], [0.379, 10.114, 23.514], [4.222, 4.823, 21.421], [0.38, 6.616, 23.514], [8.488, 4.868, 25.529], [7.973, 8.181, 19.966], [7.043, 8.366, 24.006], [1.797, 4.863, 23.998], [9.805, 1.03, 20.786], [5.372, 3.262, 21.509], [2.804, 1.149, 19.96], [8.127, 1.994, 18.133], [4.379, 10.114, 25.104], [7.209, 10.179, 20.03], [7.742, 1.431, 14.601], [6.516, 3.208, 19.796], [0.443, 6.754, 21.337], [1.796, 1.365, 23.997], [9.633, 6.616, 25.101], [6.762, 4.86, 21.922], [5.677, 4.864, 25.474], [8.528, 5.201, 18.236], [4.38, 6.614, 25.104], [5.631, 3.114, 23.519], [8.039, 1.581, 20.12], [10.032, 6.69, 16.314], [5.678, 9.805, 16.112], [3.235, 8.365, 25.526], [4.248, 8.488, 21.21], [0.427, 1.366, 25.469], [9.558, 8.611, 21.292], [4.364, 1.475, 21.21], [7.584, 3.626, 16.093], [0.396, 3.032, 21.371], [2.907, 10.115, 23.714], [8.156, 10.116, 23.717], [5.675, 8.365, 25.479], [5.392, 7.016, 17.975], [5.398, 7.121, 16.038], [6.683, 8.488, 14.761], [0.419, 0.569, 14.268], [5.146, 7.82, 12.01], [1.453, 8.625, 15.434], [10.367, 9.63, 15.356], [5.333, 1.707, 17.357], [4.718, 8.428, 13.791], [4.142, 6.687, 19.454], [8.953, 1.979, 16.162], [1.641, 8.34, 21.911], [2.964, 5.441, 10.222], [1.642, 3.255, 17.758], [6.62, 8.31, 18.274], [0.407, 2.591, 16.595], [6.512, 6.565, 11.565], [5.88, 5.16, 17.621], [4.281, 10.236, 19.261], [4.408, 0.101, 17.144], [9.226, 6.284, 20.522], [7.893, 4.901, 20.155], [8.86, 8.715, 14.758], [1.1, 2.815, 12.659], [9.41, 6.548, 14.337], [3.362, 7.84, 15.391], [9.721, 0.125, 16.73], [3.197, 0.354, 15.705], [6.459, 5.252, 15.534], [7.445, 6.571, 14.506], [3.7, 8.396, 17.564], [2.902, 5.995, 15.22], [10.01, 6.325, 18.073], [2.785, 1.565, 18.022], [1.268, 7.176, 19.525], [6.607, 6.527, 19.911]]}, "structure_after_r2SCAN": {"cell_angstrom": [10.5, 10.5, 31.0], "elements": "O O O Si O Si Si Si Si O O O Si O O Si O O Si O Si O O Si O Si O Si O Si O O O O O Si O O Si O Si O O O O O O Si O O O O O O O Si O Si Si Si Si O Si O O O O O Si O O O O Hf O Hf Hf O O O O O O O O O Hf Hf O O O Hf O Hf O O O O Hf O Hf O O O Hf O Hf Hf O O O O Hf Hf Hf O Hf Hf O Hf O O O Hf Hf Hf O O O Hf O Hf O O O O O O O O Hf O O O Ta O Sc O Ta O Ta O O O Sc O O Ta O O O O O Ta O Sc O O Sc Sc O O Sc O O O Ta O O O", "tags": "101001111001011111000011000010001111110101010010000100011110101101010100221221221222211121211122222122112111212212211112111122121221112121111222111111111111111111111111111111111111", "positions_angstrom": [[1.587, 5.59, 12.451], [8.64, 5.703, 7.75], [2.28, 9.798, 9.306], [5.654, 4.928, 6.941], [6.681, 10.021, 9.05], [6.029, 0.969, 9.316], [0.584, 4.516, 13.139], [2.627, 6.268, 11.483], [1.658, 4.844, 9.391], [6.353, 4.644, 8.387], [8.553, 8.902, 7.632], [9.458, 2.285, 11.042], [1.719, 0.686, 8.731], [4.991, 4.436, 15.625], [7.479, 3.323, 12.458], [8.43, 1.06, 10.816], [4.818, 0.87, 10.397], [2.11, 7.696, 10.871], [2.967, 1.622, 6.162], [2.766, 3.223, 5.851], [8.082, 9.222, 9.13], [2.188, 3.916, 8.22], [9.275, 7.205, 12.303], [1.678, 2.684, 11.157], [8.873, 7.211, 5.603], [7.969, 4.474, 8.597], [9.904, 9.843, 5.591], [2.728, 4.519, 6.805], [9.677, 4.567, 12.365], [0.227, 0.651, 6.132], [0.451, 7.987, 6.973], [4.494, 1.259, 5.669], [0.128, 5.524, 17.967], [9.01, 10.296, 9.986], [8.34, 4.514, 10.142], [2.891, 8.362, 9.587], [1.402, 1.467, 10.121], [6.99, 8.684, 12.275], [8.563, 2.838, 6.209], [3.31, 2.831, 11.261], [8.208, 5.837, 6.18], [7.23, 1.808, 9.987], [2.876, 1.287, 7.756], [10.715, 5.157, 14.555], [8.455, 3.114, 7.823], [5.592, 3.574, 6.075], [4.058, 6.359, 12.21], [9.53, 8.482, 6.419], [0.432, 0.506, 7.748], [6.58, 5.996, 6.132], [1.726, 0.815, 5.47], [4.433, 8.375, 10.185], [4.114, 5.325, 7.066], [0.811, 6.047, 8.759], [7.326, 1.817, 5.794], [7.937, 7.499, 11.544], [5.439, 1.846, 12.808], [3.41, 4.68, 15.458], [4.24, 1.567, 11.766], [1.43, 6.865, 7.507], [7.044, 1.902, 13.136], [1.761, 5.754, 6.356], [8.708, 3.681, 11.478], [0.9, 3.909, 10.424], [8.563, 4.352, 5.524], [3.161, 0.733, 12.656], [5.712, 1.647, 7.908], [8.086, 7.867, 9.966], [5.797, 2.002, 6.337], [7.79, 0.718, 12.259], [2.737, 7.598, 8.137], [9.898, 2.016, 5.828], [7.581, 3.658, 23.462], [9.055, 10.657, 24.846], [1.132, 10.539, 19.571], [9.057, 3.657, 24.846], [1.218, 8.907, 23.743], [1.074, 1.891, 21.593], [-0.149, 5.405, 25.214], [2.331, 7.157, 23.459], [0.515, 5.415, 21.548], [5.052, 7.159, 23.265], [7.91, 1.908, 25.275], [2.658, 5.407, 25.273], [7.579, 7.16, 23.462], [2.823, 3.29, 14.805], [2.31, 1.443, 14.308], [2.47, 8.847, 19.518], [-0.15, 8.908, 25.217], [8.825, 8.881, 18.413], [5.05, 10.657, 23.265], [4.972, 10.624, 21.046], [0.863, 3.382, 19.497], [4.711, 7.0, 21.201], [-0.196, 3.656, 23.258], [5.099, 1.907, 25.222], [2.333, 3.657, 23.458], [7.91, 8.909, 25.275], [3.804, 3.656, 24.849], [6.227, 1.991, 21.654], [6.468, 1.908, 23.75], [2.657, 1.908, 25.272], [8.499, 3.984, 20.223], [2.672, 4.927, 16.936], [6.469, 5.408, 23.748], [6.189, 8.885, 21.624], [5.971, 3.388, 17.374], [-0.125, 10.561, 21.184], [-0.198, 10.656, 23.259], [3.664, 5.299, 21.256], [-0.198, 7.158, 23.26], [7.911, 5.41, 25.274], [7.429, 8.786, 19.809], [6.466, 8.909, 23.752], [1.22, 5.406, 23.743], [9.176, 1.62, 20.831], [4.864, 3.759, 21.244], [2.247, 1.713, 19.65], [7.648, 2.144, 17.975], [3.802, 10.657, 24.849], [6.657, 10.72, 19.906], [7.452, 1.664, 14.656], [5.975, 3.569, 19.508], [-0.216, 7.287, 21.11], [1.219, 1.908, 23.742], [9.055, 7.158, 24.846], [6.212, 5.398, 21.572], [5.099, 5.406, 25.219], [8.044, 6.358, 17.625], [3.802, 7.156, 24.849], [5.054, 3.656, 23.264], [7.471, 2.12, 19.937], [10.079, 7.882, 16.147], [5.708, 9.912, 15.687], [2.657, 8.907, 25.271], [3.693, 8.916, 21.151], [-0.15, 1.908, 25.214], [9.023, 9.122, 21.122], [3.79, 2.009, 20.922], [7.482, 3.944, 16.208], [-0.275, 3.573, 21.112], [2.33, 10.658, 23.459], [7.579, 10.658, 23.462], [5.098, 8.907, 25.224], [4.975, 7.338, 17.946], [5.306, 7.307, 16.042], [6.786, 8.749, 14.455], [0.51, 0.758, 14.31], [5.24, 7.75, 11.82], [1.564, 8.814, 14.809], [10.366, 9.699, 15.244], [5.137, 1.598, 17.45], [4.818, 8.481, 13.526], [3.603, 7.11, 19.354], [8.685, 2.096, 16.224], [1.089, 8.858, 21.628], [2.955, 5.407, 10.154], [1.159, 3.939, 17.592], [5.814, 9.018, 18.177], [-0.032, 3.037, 16.546], [6.634, 6.463, 11.516], [5.71, 5.459, 17.899], [3.724, 10.559, 19.199], [4.544, -0.098, 17.018], [8.65, 6.808, 20.097], [7.287, 5.473, 19.413], [8.877, 9.1, 14.278], [1.2, 2.947, 12.752], [9.536, 6.868, 14.236], [3.359, 8.019, 15.023], [9.68, 0.259, 16.569], [3.186, 0.428, 15.844], [6.606, 5.671, 15.814], [7.574, 6.846, 14.582], [3.405, 8.589, 17.36], [3.173, 6.107, 14.726], [9.676, 7.262, 17.871], [2.469, 2.459, 17.882], [0.69, 7.76, 19.304], [6.106, 7.155, 19.692]]}, "run_times": ["melt and quench of 2 cells with the learned potential PET-MAD, 64 runs (180 atoms): 2,666 to 7,675 s each on 4 vCPUs (AMD EPYC, Intel Xeon).", "r²SCAN relaxation, 128 runs (180 atoms): 144 to 955 s each on 16 vCPUs (AMD EPYC, Intel Xeon).", "HSE06 single point, 4 runs (180 atoms): 532 to 933 s each on 16 vCPUs (AMD EPYC)."]}